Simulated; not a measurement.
{"formula": "LiCu5Br6", "space_group": "P3m1", "property": "refractive index and optical absorption", "method": {"name": "r²SCAN+rVV10 by independent particles, moved to HSE06's gap, without excitons, local fields, phonons or spin–orbit coupling", "program": "dft", "known_error": "In our tests on 54 crystals with direct gaps over 1.2 eV, it missed the refractive index measured below the gap by 3% on average, while Abbe numbers were about a quarter too high, and absorption near the edge was often only half the measured."}, "notes": ["Local fields would lower the index and the absorption most for light polarised perpendicular to its layers. In our tests on four layered semiconductors, that index less the one within the layers was 0.2 to 0.6 too high, so a large birefringence may be half the real one, and a small one many times too small or of the wrong sign.", "The onsets share the error of HSE06's gap. In our tests on 80 compounds of Cu or Ag, HSE06 missed the measured gap by 0.35 eV on average, and was usually too narrow.", "The remaining notes are on the crystal's structure and ground state.", "r²SCAN binds monovalent Cu in halides too weakly against divalent Cu and the metal, by 0.3 to 0.5 eV for each Cu atom in our tests against measurement. So it makes the real CuCl, CuBr and CuI unstable, and halides with less Cu too stable.", "r²SCAN+rVV10 puts Cu's and Ag's filled d levels too high, so such a compound's gap is typically 1 to 2 eV too narrow, and can close."], "values": {"refractive_index_at_long_wavelengths": 2.03, "electronic_permittivity": 4.11, "refractive_index_at_589_nm": 2.09, "refractive_index_at_589_nm_by_polarisation": {"across c": 2.08, "along c": 2.11}, "birefringence_at_long_wavelengths": 0.026, "birefringence_at_589_nm": 0.03, "abbe_number": null, "onset_of_direct_absorption_at_1_per_μm_eV": 2.97, "onset_above_band_gap_eV": 0.23, "onset_of_direct_absorption_at_10_per_μm_eV": 4.74, "direct_absorption_at_589_nm_per_μm": 0, "efficiency_of_an_ideal_solar_cell_0.5_μm_thick_by_direct_absorption_percent": 5.4}, "structure": {"cell": {"a": 3.931, "c": 19.708}, "sites": [["Li", "1a", 0, 0, 0], ["Cu", "1a", 0, 0, 0.3232], ["Cu", "1a", 0, 0, 0.6587], ["Cu", "1b", "1/3", "2/3", 0.2549], ["Cu", "1b", "1/3", "2/3", 0.5906], ["Cu", "1c", "2/3", "1/3", 0.9143], ["Br", "1a", 0, 0, 0.1992], ["Br", "1a", 0, 0, 0.5347], ["Br", "1a", 0, 0, 0.87], ["Br", "1b", "1/3", "2/3", 0.3789], ["Br", "1b", "1/3", "2/3", 0.7145], ["Br", "1c", "2/3", "1/3", 0.0404]], "relaxed_in": "r²SCAN+rVV10", "starting_structure": "a calculated one, made by putting other elements into a structure from the Materials Project or the Crystallography Open Database and relaxing it with the learned potential PET-OMat"}, "ground_state": {"method": "r²SCAN+rVV10", "program": "dft", "energy_above_hull_meV_per_atom": 57, "magnetic_order": "none"}, "notes_on_the_results": {"notes": ["Every transition is moved up by 1.28 eV, which makes the least direct gap 2.75 eV, as in HSE06. That is also its band gap.", "The transition across r²SCAN+rVV10's least direct gap, at Γ, is weak: its Kane energy 2|p|²/m is 0.32 eV, as a mean over polarisations (0.48 across c and 0.00 along c). That is summed over the 2 transitions within about 0.03 eV of the lowest. The first transition at that point whose mean Kane energy is 1 eV or more lies 0.24 eV higher.", "The polarisations' onsets lie close together: their spread, from where one reaches 1 per μm to where all do, is 0.04 eV.", "Up to 10 eV, the mean ε₂, smoothed by 0.1 eV, has peaks of 3.9 at 7.0 eV and 7.8 at 8.7 eV.", "The mean index rises by 0.0587 from 656 to 486 nm, for an Abbe number of 18.6, which doesn't count, since the crystal absorbs at or near those wavelengths.", "Sunlight (AM1.5G) offers 3.5 mA/cm² above the band gap of 2.75 eV, of which a film 500 nm thick on a mirror, with no reflection at its front, absorbs 2.4. With only the radiative loss of a perfect absorber with that gap, a film's efficiency would be 5.4%."]}, "run_times": {"this_property": ["HSE06 single point with band energies (12 atoms, 98 k-points, bands at 4 k-points): 2.4 min on 16 vCPUs (Intel Xeon).", "r²SCAN+rVV10 single point with independent-particle optics (12 atoms, 98 k-points, 120 bands, k·p interpolation between the k-points): 1.8 min on 4 vCPUs (Intel Xeon).", "r²SCAN+rVV10 single point with independent-particle optics (12 atoms, 98 k-points, 1 k-point for the optics, 18 empty bands): 73 s on 4 vCPUs (Intel Xeon).", "Together these used 51 vCPU-minutes."]}}